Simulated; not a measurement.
{"formula": "Mn2HfAl", "space_group": "Fm-3m", "property": "relaxed structure and formation energy", "method": {"name": "r²SCAN", "program": "dft", "known_error": "On magnetic metals in our tests, it missed measured formation enthalpies by 0.08 eV per atom and volumes by 2% on average. Its competing phases and elements may have used any of our builds. Put on one zero, their energies agreed within 0.13 meV per atom in nine of ten, but about one magnetic run in fifty ended in another state."}, "notes": ["A learned potential took the relaxation's first steps, and DFT finished it. No distortion of lower symmetry was looked for, except any that an order of spins or orbitals brings, so the crystal may be unstable against one.", "The values with spin–orbit coupling rest on a further run, with no atom moved and the spins started along c. All the others leave it out.", "The hull is built from a list of measured and predicted phases of these elements, in the same method. Most of those were relaxed by a learned potential and then loosely by DFT, which in a few left the potential's cell as it was.", "In our tests the cohesive energies of 22 transition metals missed by 0.4 eV per atom on average, and a compound carries its elements' errors in proportion.", "The states at the Fermi level are averaged over about 0.1 eV.", "The formation energy is relative to antiferromagnetic δ-Mn (lower in r²SCAN than its usual form), hcp Hf and fcc Al.", "Our list of phases has no other structure of this formula, so none was compared.", "r²SCAN can give a metal moments that are too large, or that the real one lacks, and can choose the wrong order.", "r²SCAN's large moments on Mn made several metals' volumes over 5% too large in our tests."], "structure": {"cell": {"a": 6.287}, "sites": [["Mn", "8c", 0.25, 0.25, 0.25], ["Hf", "4a", 0, 0, 0], ["Al", "4b", 0.5, 0.5, 0.5]], "relaxed_in": "r²SCAN", "before_relaxation": {"source": "a calculated one from the Alexandria database", "space_group": "Fm-3m", "cell": {"a": 6.123}, "sites": [["Mn", "8c", 0.25, 0.25, 0.25], ["Hf", "4a", 0, 0, 0], ["Al", "4b", 0.5, 0.5, 0.5]]}}, "values": {"formation_energy_eV_per_atom": -0.195, "energy_above_hull_meV_per_atom": 107, "cohesive_energy_eV_per_atom": 4.3, "band_gap_eV": 0.0, "states_at_fermi_level_per_eV_per_atom": 0.8, "unenhanced_sommerfeld_coefficient_mJ_per_K2_per_mol_of_atoms": 1.88, "density_g_per_cm3": 8.43, "volume_Å3_per_atom": 15.53, "magnetic_order": "ferromagnetic", "kind_of_order_is_decided_in_this_method": true, "net_moment_μB_per_formula_unit": 5.39, "formation_energy_with_spin_orbit_eV_per_atom": -0.198, "band_gap_with_spin_orbit_eV": 0.0, "states_at_fermi_level_with_spin_orbit_per_eV_per_atom": 0.82, "dimensions_of_bonding": 3, "is_polar": false, "nearest_neighbours_Å": {"Mn–Al": 2.72, "Mn–Hf": 2.72}, "neighbours": {"Mn": "4 Hf at 2.72 Å, 4 Al at 2.72 Å and 6 Mn at 3.14 Å", "Hf": "8 Mn at 2.72 Å and 6 Al at 3.14 Å", "Al": "8 Mn at 2.72 Å and 6 Hf at 3.14 Å"}, "lowest_mixture_of_other_formulas": [{"formula": "HfMn2", "space_group": "P6_3/mmc", "share_of_atoms": 0.375, "formation_energy_eV_per_atom": -0.192, "structure_is_from": "the Materials Project"}, {"formula": "Hf2MnAl3", "space_group": "P6_3/mmc", "share_of_atoms": 0.375, "formation_energy_eV_per_atom": -0.489, "structure_is_from": "Alexandria"}, {"formula": "Mn3Al", "space_group": "I4/mmm", "share_of_atoms": 0.25, "formation_energy_eV_per_atom": -0.186, "structure_is_from": "our own calculations"}], "energy_above_that_mixture_meV_per_atom": 107}, "notes_on_the_results": {"notes": ["The relaxed crystal is itself among the listed phases, one built by analogy."]}, "run_times": {"relaxation_and_ground_state": ["The learned potential PET-OMat, first guess at the structure, which DFT may not use (4 atoms): 11 s on 4 vCPUs (AMD EPYC).", "r²SCAN single point, 3 runs (4 atoms, spin-polarised): from 13 s (9×9×9 k-mesh, light settings) to 38 s (6×6×6 k-mesh) on 4 vCPUs (Intel Xeon), summing to 71 s.", "r²SCAN relaxation (4 atoms, 9×9×9 k-mesh, spin-polarised, 8 steps): 18 s on 4 vCPUs (Intel Xeon).", "r²SCAN relaxation, 6 runs (spin-polarised): from 5 s (8 atoms, 294 k-points, 5 steps) to 33 s (16 atoms, 144 k-points, 6 steps) on 16 vCPUs, summing to 99 s.", "r²SCAN single point, 7 runs (spin-polarised): from 7 s (4 atoms, 9×9×9 k-mesh, light settings) to 35 s (8 atoms, 720 k-points) on 4 vCPUs (Intel Xeon), summing to 2.5 min.", "r²SCAN single point, 2 runs (16 atoms, spin-polarised): 15 s (256 k-points, light settings) and 57 s (864 k-points) on 16 vCPUs (Intel Xeon).", "r²SCAN single point with band energies (4 atoms, 3,456 k-points, bands at 132 k-points, spin-polarised): 21 s on 4 vCPUs (Intel Xeon).", "r²SCAN single point with density of states (4 atoms, 13×13×13 k-mesh, spin-polarised): 23 s on 4 vCPUs (Intel Xeon).", "r²SCAN+SOC single point with density of states (4 atoms, 13×13×13 k-mesh): 26 s on 16 vCPUs (Intel Xeon).", "Together these used 72 vCPU-minutes."]}}